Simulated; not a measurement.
{"formula": "NiPd5Zn6", "space_group": "Cmmm", "property": "relaxed structure and formation energy", "method": {"name": "r²SCAN", "program": "dft", "known_error": "On alloys and other crystals with few anions or none in our tests, it missed measured formation enthalpies by 0.05 eV per atom and volumes by 1.5% on average. Its competing phases and elements may have used any of our builds. Put on one zero, their energies agreed within 0.13 meV per atom in nine of ten, but about one magnetic run in fifty ended in another state."}, "notes": ["A learned potential took the relaxation's first steps, and DFT finished it. No distortion of lower symmetry was looked for, except any that an order of spins or orbitals brings, so the crystal may be unstable against one.", "The hull is built from a list of measured and predicted phases of these elements, in the same method. Most of those were relaxed by a learned potential and then loosely by DFT, which in a few left the potential's cell as it was.", "In our tests the cohesive energies of 22 transition metals missed by 0.4 eV per atom on average, and a compound carries its elements' errors in proportion.", "The states at the Fermi level are averaged over about 0.1 eV.", "A label such as Pd1 counts that element's sites, in the structure's order.", "The formation energy is relative to ferromagnetic fcc Ni, fcc Pd (ferromagnetic in r²SCAN, unlike the real metal; the moments lower that metal by about 10 meV per Pd atom) and hcp Zn.", "Our list of phases has no other structure of this formula, so none was compared."], "values": {"formation_energy_eV_per_atom": -0.522, "energy_above_hull_meV_per_atom": 17, "cohesive_energy_eV_per_atom": 3.35, "band_gap_eV": 0.0, "states_at_fermi_level_per_eV_per_atom": 0.22, "unenhanced_sommerfeld_coefficient_mJ_per_K2_per_mol_of_atoms": 0.51, "density_g_per_cm3": 10.03, "volume_Å3_per_atom": 13.56, "magnetic_order": "none", "dimensions_of_bonding": 3, "is_polar": false, "nearest_neighbours_Å": {"Ni–Zn": 2.57, "Pd–Zn": 2.57}, "neighbours": {"Ni": "8 Zn (4 at 2.57 and 4 at 2.59 Å) and 4 Pd at 2.84 Å [cuboctahedron]", "Pd1": "8 Zn (4 at 2.61 and 4 at 2.64 Å) and 4 Pd at 2.86 Å [cuboctahedron]", "Pd2": "8 Zn (2 at 2.57, 4 at 2.60 and 2 at 2.65 Å), 2 Ni at 2.84 Å and 2 Pd at 2.90 Å", "Pd3": "8 Zn (4 at 2.63, 2 at 2.65 and 2 at 2.66 Å) and 4 Pd (2 at 2.85 and 2 at 2.86 Å) [cuboctahedron]", "Zn1": "6 Pd (2 at 2.57, 2 at 2.64 and 2 at 2.65 Å), 2 Ni at 2.59 Å and 4 Zn at 2.83 Å", "Zn2": "1 Ni at 2.57 Å, 7 Pd at 2.60 to 2.66 Å and 4 Zn (2 at 2.83 and 2 at 2.91 Å)"}, "lowest_mixture_of_other_formulas": [{"formula": "PdZn", "space_group": "P4/mmm", "share_of_atoms": 0.833, "formation_energy_eV_per_atom": -0.596, "structure_is_from": "the Materials Project"}, {"formula": "NiZn", "space_group": "P4/mmm", "share_of_atoms": 0.167, "formation_energy_eV_per_atom": -0.254, "structure_is_from": "the Materials Project"}], "energy_above_that_mixture_meV_per_atom": 17}, "structure": {"cell": {"a": 4.04, "b": 12.128, "c": 6.642}, "sites": [["Ni", "2a", 0, 0, 0], ["Pd", "2d", 0, 0, 0.5], ["Pd", "4i", 0, 0.3358, 0], ["Pd", "4j", 0, 0.3327, 0.5], ["Zn", "4l", 0, 0.5, 0.2439], ["Zn", "8n", 0, 0.1635, 0.2454]], "relaxed_in": "r²SCAN", "before_relaxation": {"source": "a calculated one from the Alexandria database", "space_group": "Cmmm", "cell": {"a": 4.097, "b": 12.275, "c": 6.758}, "sites": [["Ni", "2a", 0, 0, 0], ["Pd", "2d", 0, 0, 0.5], ["Pd", "4i", 0, 0.3359, 0], ["Pd", "4j", 0, 0.3327, 0.5], ["Zn", "4l", 0, 0.5, 0.2448], ["Zn", "8n", 0, 0.1636, 0.2461]]}}, "notes_on_the_results": {"notes": ["The relaxed crystal is itself among the listed phases, one from Alexandria.", "No lower state came from starting with parallel or opposed spins."]}, "run_times": {"relaxation_and_ground_state": ["The learned potential PET-OMat, first guess at the structure, which DFT may not use (12 atoms): 9 s on 4 vCPUs (AMD EPYC).", "r²SCAN single point, 6 runs (12 atoms): from 15 s (192 k-points, light settings) to 33 s (540 k-points) on 4 vCPUs (AMD EPYC), summing to 2.2 min.", "r²SCAN single point, 4 runs (24 atoms, 96 k-points, spin-polarised, light settings): 18 to 30 s each on 16 vCPUs (AMD EPYC), summing to 94 s.", "r²SCAN relaxation (12 atoms, 216 k-points, 6 steps): 13 s on 16 vCPUs (AMD EPYC).", "r²SCAN single point with band energies (12 atoms, 300 k-points, bands at 244 k-points): 21 s on 16 vCPUs (AMD EPYC).", "Together these used 44 vCPU-minutes."]}}